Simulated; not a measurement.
{"formula": "CaGeSiO5", "space_group": "C2/c", "property": "point defect", "of": {"defect": "Al on Si's site"}, "method": {"name": "r²SCAN supercell at one k-point, searched from several starting structures in PBEsol, relaxed in VASP, given its energies by single points in our DFT code, corrected for its size, and set against HSE06's band edges", "program": "VASP 6.6.1 for the supercells' structures, with our DFT code for their energies, our DFT code for the band edges and the permittivity, and pydefect 0.10.1 for the correction", "known_error": "Twenty-four acceptors' levels were 0.26 eV from measured ones on average, and mostly too deep, and localised holes were up to 0.8 eV too deep; formation energies were 0.5 eV off for Schottky and Frenkel pairs, nearly all in halides, and a like calculation of neutral oxygen vacancies was 0.8 eV off. All those tests but the oxygen vacancies' had VASP's energies for the supercells, and not our DFT code's. The cells weren't relaxed again in our DFT code, which would usually change the energies only slightly. A capture's relaxation and emission peak are more sensitive to that."}, "notes": ["Charges from +3 to −1 were calculated, in a supercell of 80 atoms whose images lie 9.6 Å apart. There, at one mean-value k-point, away from Γ, VASP relaxed 16 defect structures with PBEsol, and then, with r²SCAN, the best at each charge that the defect held. A relaxation stops, often at its first step in the second functional, once it is predicted to gain under 4 meV more in the first or 8 meV in the second, and that gain is counted. One that runs out of steps may have up to 50 meV left. The size correction (after Kumagai and Oba) uses a static permittivity of 9.5 to 11.9 by axis.", "The remaining notes are on the crystal's structure and ground state.", "The gap in r²SCAN is typically 20 to 30% too narrow, by our tests."], "caution": "Some of these results are doubtful; see the notes after them.", "structure": {"cell": {"a": 6.483, "b": 8.606, "c": 6.767, "beta": 113.52}, "sites": [["Ca", "4e", 0, 0.3326, 0.25], ["Ge", "4a", 0, 0, 0], ["Si", "4e", 0, 0.6843, 0.25], ["O", "4e", 0, 0.0714, 0.25], ["O", "8f", 0.1014, 0.2063, 0.6121], ["O", "8f", 0.1887, 0.433, 0.9148]], "relaxed_in": "r²SCAN", "starting_structure": "a calculated one from the Open Quantum Materials Database"}, "values": {"host_band_gap_eV": 5.72, "stable_charges": [0, -1], "further_charges_may_be_stable": true, "transition_levels": [{"charges": "0/-1", "above_valence_band_eV": 1.44, "below_conduction_band_eV": 4.29, "kind": "hole localised at the defect"}], "formation_energy_with_fermi_level_at_valence_band_top_eV": {"+1": null, "0": 2.09, "-1": 3.53}, "formation_energy_with_fermi_level_in_mid_gap_eV": 0.67, "growth_for_these_energies": {"favours_the_defect": "most", "chemical_potentials_from_elements_at_0_K_eV": {"Al": -6.86, "Si": -6.86}, "in_equilibrium_with": ["O₂ gas at 1000 K and 1 bar", "solid SiO₂ from the Materials Project", "solid Ca₃Al₂Ge₃O₁₂ from the Materials Project"]}, "unpaired_electrons": {"0": 1, "-1": 0}, "capture_of_a_carrier": {"charge_before": 0, "captures": "electron", "zero_phonon_line_eV": 4.29, "relaxation_energy_eV": 1.4, "mean_phonon_energy_meV": 64, "huang_rhys_factor": 21.8, "classical_barrier_to_nonradiative_capture_eV": 1.5, "emission_peak_if_radiative_eV": 2.89, "emission_width_at_300_K_eV": 0.77}}, "ground_state": {"method": "r²SCAN", "program": "our DFT code", "energy_above_hull_meV_per_atom": 0, "magnetic_order": "none"}, "notes_on_the_results": {"notes": ["Aligned by the mean electrostatic potential, HSE06's valence-band top lies 0.87 eV below r²SCAN's, and its conduction-band bottom 0.32 eV above r²SCAN's, whose gap is 4.53 eV with the supercell's settings. Unless it is said below, a deep level stays put while those edges move, so its depth changes by that edge's shift.", "The formation energies and levels are from single points in our DFT code with r²SCAN, at the same k-point, on the structures that VASP relaxed: the perfect cell's and the defect's at charges of +3, +2, +1, 0 and −1, and also as the trapped hole distorts it. The elements' energies are our DFT code's too, as the chemical potentials are. The structures, the spins, the orbitals that decide which states count and the relaxation that follows a capture are VASP's. So are r²SCAN's own gap and band edges above, and the energy by which the perfect crystal traps a carrier, which therefore compares only roughly with the energies here.", "At the level (0/−1) the hole is localised on a pair of O that were 2.70 Å apart. Its energy is taken from the orbital that it empties, in the distorted cell with that orbital filled, since r²SCAN would spread it out, and moves with the valence-band top from r²SCAN to HSE06. It isn't known whether the defect can turn positive, since no starting structure put a second hole into the first one's distortion.", "At a charge of −1, it has 4 O at 1.74 Å, where Si had 4 O at 1.64 Å. At a charge of 0 the defect has the localised hole. It is shared by two O, which close from 2.70 to 2.35 Å and hold 51% and 37% of its orbital.", "At a charge of +1 it or the atoms near it can rearrange, but the best such structure that was found didn't come out stable: it has 5 O at 1.72 to 1.95 Å, where Si had 4 O at 1.64 Å, and lies 0.8 Å off the site, and one O atom has moved 1.3 Å off its site, and two O have formed a bond of 1.52 Å.", "At a charge of 0 the defect can capture an electron from the conduction-band bottom, which frees 4.29 eV. The atoms then move, by 2.8 amu^½ Å in mass-weighted distance, and give 1.40 eV to phonons, so the emission peaks at 2.89 eV. Of that relaxation, 0.42 eV is the correction for the cell's size, mostly for the ions' polarisation beyond it. The motion and its forces are only those within the cell. By the forces that set off that motion, the phonons' mean energy is 64 meV, and so the Huang–Rhys factor is 22. That makes the band 0.70 eV wide at half its height in the cold, and 0.77 eV at 300 K. The two states' parabolas cross 1.5 eV up, which is the classical barrier to capture without light. Any error in HSE06's gap passes into these energies. Stiff modes rule the phonons' mean energy, so the Huang–Rhys factor is a lower bound. The electron is taken from its band's edge, though by this method it first traps itself in this crystal, by 0.30 eV, which would lower the zero-phonon line by as much. In our tests in GaN, this method's emission peaks were 0.15 to 0.9 eV too low.", "By this method a hole also traps itself in the perfect crystal, by 0.95 eV, so no more than the rest of its depth binds it to the defect.", "O₂ is taken as no richer than at 1000 K and 1 bar, and all else is at 0 K. With the Fermi level less than 2.19 eV below the conduction-band bottom its energy is below zero, so it would form until it had pushed the Fermi level back.", "Only the nearest neighbours are listed, so longer bonds may be left out. HSE06 often makes so wide a gap too narrow, by a few tenths of an eV or, in the widest, by over 2 eV, so levels may lie further from one edge or both than is given, and one just inside the true gap may be missed. The edges' error also passes into the formation energies of charged states, and of those with a shallow or localised carrier.", "With two or more holes, this defect may have a lower structure than the search found, since two O atoms can then bond, and not every pair was tried. So the values that this is likeliest to change aren't given, and the others are for the structures that were found."]}, "run_times": {"this_property": ["Our DFT code, r²SCAN single point (16 atoms, 63 k-points): 8 s on 4 vCPUs (AMD EPYC).", "Our DFT code, HSE06 single point with band energies (16 atoms, 30 k-points, bands at 1 k-point): 46 s on 16 vCPUs (AMD EPYC).", "Our DFT code, r²SCAN single point with band energies (16 atoms, 135 k-points, bands at 4 k-points): 15 s on 4 vCPUs (AMD EPYC).", "Our DFT code, r²SCAN DFPT Γ-point phonons, permittivity and Born charges with their ground state (16 atoms, 63 k-points, further k-points of its own for the field's response): 18 s on 16 vCPUs (AMD EPYC).", "pydefect, finite-size charge corrections, 22 runs: 2 to 5 s each on 4 vCPUs (AMD EPYC), summing to 52 s.", "Our DFT code, r²SCAN single point, 7 runs (80 atoms, 1 k-point): from 18 s (charged cell) to 94 s (spin-polarised) on 4 vCPUs (Intel Xeon), summing to 5.8 min.", "Our DFT code, r²SCAN single point with band energies (16 atoms, 135 k-points, bands at 15 k-points): 13 s on 4 vCPUs (Intel Xeon).", "Its runs, timed or not, include those on the perfect crystal, and any on an element, but not those behind its hull of competing phases."]}}